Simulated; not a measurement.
{"formula": "Sr2FePuO6", "space_group": "P2_1/c", "property": "refractive index and optical absorption", "method": {"name": "r²SCAN+U by independent particles, moved to HSE06's gap, without excitons, local fields, phonons or spin–orbit coupling", "program": "dft", "known_error": "We have no test on magnets, and in our tests on 54 other crystals with direct gaps over 1.2 eV, it missed the refractive index measured below the gap by 3% on average."}, "notes": ["Spin–orbit coupling, which is left out, splits a partly filled f shell, and may change the gap and this spectrum markedly.", "The onsets share the error of HSE06's gap. We have no test on such magnets, and in our tests on four magnetic dioxides of actinides HSE06 missed the measured gap by 0.3 eV on average.", "Coordinates of k are in the reciprocal axes of the conventional cell.", "The remaining notes are on the crystal's structure and ground state.", "A partly filled 5f shell has several states in r²SCAN, and a calculation can end in one that is up to 0.1 eV per atom above the lowest, with another gap and another ranking of the magnetic orders.", "r²SCAN puts the filled 5f levels of plutonium too high and the empty ones too low, so the real gap may be much wider than r²SCAN's, as it was by 1.5 to 2 eV in our tests of three dioxides.", "r²SCAN+U can choose the wrong magnetic order, or give one to a crystal that really has none."], "caution": "Some of these results are doubtful; see the notes after them.", "values": {"refractive_index_at_long_wavelengths": 2.14, "electronic_permittivity": 4.57, "refractive_index_at_589_nm": 2.22, "refractive_index_at_589_nm_by_polarisation": {"at 16° from c": 2.21, "along b": 2.22, "at 19° from a": 2.23}, "birefringence_at_long_wavelengths": 0.019, "birefringence_at_589_nm": 0.022, "abbe_number": null, "onset_of_direct_absorption_at_1_per_μm_eV": 2.88, "onset_above_band_gap_eV": 0.21, "onset_of_direct_absorption_at_10_per_μm_eV": 3.8, "direct_absorption_at_589_nm_per_μm": 0, "efficiency_of_an_ideal_solar_cell_0.5_μm_thick_by_direct_absorption_percent": 4.3}, "structure": {"cell": {"a": 5.77, "b": 5.777, "c": 9.971, "beta": 125.14}, "sites": [["Sr", "4e", 0.2425, 0.0298, 0.7488], ["Fe", "2a", 0, 0, 0], ["Pu", "2d", 0.5, 0, 0.5], ["O", "4e", 0.1754, 0.2226, 0.4643], ["O", "4e", 0.2384, 0.7116, 0.463], ["O", "4e", 0.3119, 0.0136, 0.2431]], "relaxed_in": "r²SCAN+U (U = 2.5 eV on Fe)", "starting_structure": "a calculated one from the Alexandria database"}, "ground_state": {"method": "r²SCAN+U", "program": "dft", "energy_above_hull_meV_per_atom": 24, "magnetic_order": "ferromagnetic"}, "notes_on_the_results": {"notes": ["Every transition is moved up by 1.68 eV, which makes the least direct gap 2.71 eV, as in HSE06. The band gap in HSE06 is 2.68 eV, and without phonons nothing is absorbed between the two.", "The transition across r²SCAN+U's least direct gap, at the zone-boundary point k = (0.5, 0, 0), is forbidden or nearly so: its Kane energy 2|p|²/m is under 0.01 eV. No transition at that point up to 3.0 eV higher has a mean Kane energy of 1 eV.", "The polarisations' onsets lie close together: their spread, from where one reaches 1 per μm to where all do, is 0.05 eV.", "Up to 10 eV, the mean ε₂, smoothed by 0.1 eV, has peaks of 1.7 at 3.9 eV, 6.5 at 5.9 eV and 3.1 at 7.9 eV.", "The mean index rises by 0.0709 from 656 to 486 nm, for an Abbe number of 17.2, which doesn't count, since the crystal absorbs at or near those wavelengths.", "Sunlight (AM1.5G) offers 4.2 mA/cm² above the band gap of 2.68 eV, of which a film 500 nm thick on a mirror, with no reflection at its front, absorbs 2.0. With only the radiative loss of a perfect absorber with that gap, a film's efficiency would be 4.3%. That is as uncertain as the absorption near the edge.", "The shift exceeds the gap that it corrects, so the strength of the absorption near the edge is uncertain. Where that absorption is strong, the index is uncertain too, even at long wavelengths. In a magnet one shift for all transitions is crude, and those within an ion's own shell, which colour many such crystals, are missing. With Pu, spin–orbit coupling could lower the edge by anything from almost nothing to about 1.2 eV, and no value from this spectrum is corrected for that. If p, d or f levels of Pu form a band edge, spin–orbit coupling mixes them, which can brighten a weak or forbidden transition, though not one that parity forbids. r²SCAN+U misplaces the f levels of Pu, so the transitions from or to them are unreliable.", "The remaining notes are on the crystal's structure and ground state.", "The ground state's moments on plutonium are the spins alone, without the orbital moments that spin–orbit coupling brings. The real moments on plutonium, and their order, may be quite different, or they may vanish."]}, "run_times": {"this_property": ["HSE06 single point with band energies, 2 runs (20 atoms, 30 k-points, bands at 6 k-points, spin-polarised): 26 to 32 min each on 16 vCPUs (Intel Xeon).", "PBEsol+U single point, 2 runs (20 atoms, 8 k-points, spin-polarised): 19 to 47 s each on 4 vCPUs (Intel Xeon).", "PBEsol+U search for the lowest filling of the orbitals (20 atoms, 8 k-points, spin-polarised, light settings): 90 s on 4 vCPUs (Intel Xeon).", "r²SCAN+U single point with independent-particle optics, 2 runs (20 atoms, 160 k-points, spin-polarised): 80 s (1 k-point for the optics, 80 empty bands) and 22 min (113 empty bands, k·p interpolation between the k-points) on 16 vCPUs.", "Together these used 22 vCPU-hours."]}}